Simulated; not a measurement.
{"defect": "a dangling bond on O, backed by two Al", "passivant": "Cl in place of the O", "place": "1.3 Å into the amorphous Al₂O₃ from interface 1, monolayer WSe₂ under amorphous Al₂O₃", "stack": "amorphous Al₂O₃ on monolayer WSe₂", "series": ["one dangling bond's passivants (at H215, a dangling bond on O, backed by two Al) in a stack of amorphous Al₂O₃ on monolayer WSe₂, by the passivant", "Cl in place of the O on the dangling bonds in a stack of amorphous Al₂O₃ on monolayer WSe₂"], "model": "The clean cell has 220 atoms and is 13.2 × 11.4 Å in the plane. It repeats 6 Å of monolayer WSe₂ and 13 Å of amorphous Al₂O₃, with no vacuum. The periodic stack alternates unstrained monolayer WSe₂ with amorphous Al₂O₃, whose outermost O atoms are 11 Å apart, across van der Waals gaps. The oxide's faces have 2.7 H atoms per nm², in six hydroxyl groups and one water molecule that is bound to Al. The oxide was melted and quenched alone, between flat walls, on the learned potential NEP89, and then annealed on the learned potential PET-MAD, while a restraint kept the film from polarising along the normal. This one was chosen from 8 that r²SCAN+rVV10 relaxed, by their energies, gaps, built-in fields and odd coordinations. r²SCAN+rVV10 aged it by keeping whichever of 126 local disturbances lowered it, and relaxed its atoms and its period. It is one model of many possible local structures.", "method": "Plane-wave PAW DFT in our DFT code, with waves that fade out about a cutoff of 510 eV and end at 561, the one k-point (¼, ¼, ¼) and 0.01 eV of Gaussian smearing. The meta-GGA r²SCAN and the screened hybrid HSE06 each relaxed all the atoms, at a fixed lattice. In this stack r²SCAN has rVV10 and HSE06 has D3(BJ), and the others have no dispersion. In the model that corrects for periodic images, the sheet has its bulk crystal's permittivities over one layer's spacing, and a further 0.6 Å of vacuum, with smoothed edges, parts it from the insulator on each side. That width was fitted to the far atoms' potentials in 58 charged states of such stacks with glasses, and in five with h-BN. The learned potential PET-MAD, which knows no charge, relaxed 21 starts of the bare defect and 12 with the passivant, and proposed their forms. Rough neutral single points, and then the relaxed states' orbitals, suggested which charges could be stable with the Fermi level between about -1.6 and 3.0 eV on HSE06's scale below. No charge past ±4 was tried, nor past ±2 in a cell that differs from the clean one only by an O atom or an added H. r²SCAN relaxed the likeliest forms, and any that were built by rule, with the charge 0 or −1 when bare and 0 with the passivant. For the bare neutral, HSE06 also had three starts with the O pushed 0.45 Å aside. HSE06 relaxed the lowest of them, and further starts. Each charge's lowest state was then solved again with a free spin and a search for lower electronic states. A charge counts only if it stays at the defect, and its periodic images are removed by this study's own solution of Komsa and Pasquarello's model for layered dielectrics. The single points are only of the charges that HSE06 holds. So small a cell can't show a shallow level. A layer's band edges are calculated apart, in the same functional on a k-mesh, and lined up by the potential at its inner atoms. They are the bulk material's, and lack a thin layer's confinement, though a monolayer's are those of the lone sheet. A crystal's have r²SCAN's shift from spin–orbit coupling, which nothing else has, and a glass's lie in the tails of its bands. No energy has vibrations or temperature.", "known_errors": "Against 10 measured activation energies of H₂'s reaction with dangling bonds and of the H's loss, with zero-point terms, HSE06 was 0.35 eV off on average (16% of their size). That missed our marks, but beat predicting no change between like cases. The others' mean misses were: HISS 0.36 eV (17%), r²SCAN 0.39 eV (18%). At the Si and Ge of a channel, its barriers counted from H₂ in the gas were on average 0.33 eV too low (21%), and its energies to free an H atom 0.48 eV too high (18%). Some of the measured barriers count from H₂ dissolved in the oxide, which could move that first error by 0.1 eV (6%) either way. Those are all in Si, SiGe, SiC or SiO₂, and no other material's, passivant's or step's energy was checked. r²SCAN's anharmonic X–H stretches were on average 2.6% from 12 measured ones, some of them on free surfaces. That failed our check, as it did no better between like cases than predicting no change. Against 10 measured levels of dangling bonds at Si and SiC under SiO₂, HSE06 was 0.58 eV off on average (28% of the gap). That failed our check, as it did no better between like cases than predicting no change. On Si its +1/0 levels were on average 0.31 eV too low (28%), and its 0/−1 levels 0.13 eV too high (12%). On SiC those of a C adatom over a second-layer C, which may not be the measured centre, were 2.01 eV too high (62%). Against 46 measured levels of main-group defects in bulk crystals, placed in the middle of such stacks' channels, HSE06 gave a value for 43, and was 0.13 eV off on average (7% of the gap). That missed our marks, but beat predicting no change between like cases. Against 24 measured levels of transition metals placed likewise, HSE06 was 0.18 eV off on average (13% of the gap). That passed our check. Against 9 measured levels in insulators, which are less surely assigned, HSE06 gave a value for 7, and was 0.54 eV off on average (8% of the insulator's calculated gap), mostly too low. That missed our marks, but beat predicting no change between like cases. Against 36 measured valence offsets at insulators, HSE06 was 0.73 eV off on average (36% of their size), mostly too low. That missed our marks, but beat predicting no change between like cases. HSE06's isotropic hyperfine couplings were a median of 22% from 9 measured ones. That missed our marks, but beat predicting no change between like cases. A 4×4 k-mesh moved r²SCAN's formation energies of seven defects by up to 0.03 eV (about 1%) in a stack on Si that is 12 Å wide, and a Si vacancy's by 0.18 eV (about 5%) in one of 11 Å. The search for forms had one round unless the method says two, and it can miss a lower one, above all in a glass. After one round, a harder search put some charge over 0.1 eV lower in r²SCAN in 18 of 70 random defects, by 0.55 eV on average (19% of those formation energies) and up to 1.3. After two, a third round did so in 8 of 50 others, by 0.47 eV on average (23% of those formation energies) and up to 1.0. A state with fewer than two unpaired electrons had our DFT code's light search for lower electronic states, and its standard one lowered none of 180 such states. In 139 defects, VASP's r²SCAN levels on the same structures differed by 0.02 eV on average (0.8% of the first layer's HSE06 gap). In 73 cases drawn at random, a wider search from another seed found a passivated form over 0.1 eV lower in r²SCAN for 21, by up to 3.44 eV (74% of its binding energy). In 69 cases, VASP's r²SCAN binding energy on the same structures differed by 0.03 eV on average (0.5%).", "notes": ["Where a charge has rebonded, that goes into its binding and reaction energies too.", "Bare: In HSE06's charge −1 every held start rebonded, so that the defect left the site at which it was made, or spread into the glass.", "Bare: In HSE06's charge −1 one of the stack's own H atoms has left its bond (O154–H214), which makes another defect. Its energy and levels include that reaction.", "Bare: None of the other charges that were tried gave HSE06 a deep level in that range. This cell can't show a shallow level.", "Bare: The defect may have further levels in its own layer's wider gap, since a charge whose orbital lies in the bands of monolayer WSe₂ can't be kept on it here.", "With the passivant: In HSE06's charge 0 the whole sheet has slid along the film, as only so small a cell allows. That is in its energy.", "With the passivant: No other charge was run, as no form had an orbital at the defect that could take one in that range. This cell can't show a shallow level.", "With the passivant: The defect may have further levels in its own layer's wider gap, since a charge whose orbital lies in the bands of monolayer WSe₂ can't be kept on it here."], "conventions": "Edges, levels and orbitals count from each functional's own valence edge of monolayer WSe₂, where that layer comes nearest to the bare defect. A built-in field makes that edge vary with depth, which moves any energy that changes the charge. A binding energy is what it takes to remove the passivant, and a reaction energy is negative where passivation gives energy off. An energy at an edge or at mid-gap has the Fermi level there in monolayer WSe₂, and each defect in its lowest held charge. Atoms keep their numbers in the clean stack, added ones follow those, and z runs across the layers. Each near atom is at its periodic image nearest the defect, so a bond may cross the cell's edge. An IAO charge is an atom's charge in our DFT code's intrinsic atomic orbitals.", "band_edges_eV": {"HSE06": {"monolayer WSe₂": {"valence": 0.0, "conduction": 1.75}, "amorphous Al₂O₃": {"valence": -2.4, "conduction": 3.04}}, "HISS": {"monolayer WSe₂": {"valence": 0.0, "conduction": 1.82}, "amorphous Al₂O₃": {"valence": -2.99, "conduction": 3.52}}, "TASK": {"monolayer WSe₂": {"valence": 0.0, "conduction": 1.49}, "amorphous Al₂O₃": {"valence": -1.88, "conduction": 4.24}}, "r²SCAN": {"monolayer WSe₂": {"valence": 0.0, "conduction": 1.41}, "amorphous Al₂O₃": {"valence": -1.74, "conduction": 2.56}}}, "reaction_energy_at_mid-gap_eV": {"exchanging atoms with Cl₂ molecules and O₂ molecules": {"HSE06": 1.45, "HISS": 1.8, "r²SCAN": 1.72}}, "effect on the gap of monolayer WSe₂": {"bare, it has the charge −1 across the gap, as a fixed charge or an ionised acceptor; with the passivant, it is neutral across the gap": ["HSE06", "HISS", "r²SCAN"]}, "lowest_held_charges_as_the_Fermi_level_rises_through_that_gap": {"bare": {"HSE06": ["−1"], "HISS": ["−1"], "TASK": ["−1"], "r²SCAN": ["−1"]}, "passivated": {"HSE06": ["0"], "HISS": ["0"], "r²SCAN": ["0"]}}, "charge_transition_levels_eV": {"bare": "No deep level was found.", "passivated": "No deep level was found."}, "agreement_of_the_functionals": {"all_give_the_reaction_with_the_elements_one_sign": true, "all_give_one_effect_on_the_gap": true}, "bare_at_mid-gap_in_HSE06": [{"charge": "−1", "net_spin_moment_mu_B": 0, "atoms": [{"atom": "O199", "bonds_angstrom": {"H214": 0.99, "Al54": 1.844, "Al109": 1.854}, "bond_angles_degrees": [95.2, 102.6, 103.6], "iao_charge": -0.81, "iao_charge_in_the_clean_stack": -0.78}, {"atom": "O154", "bonds_angstrom": {"Al55": 1.698, "Al97": 1.743}, "bond_angles_degrees": [114.7], "iao_charge": -0.96, "iao_charge_in_the_clean_stack": -0.79}, {"atom": "H214", "bonds_angstrom": {"O199": 0.99}, "iao_charge": 0.39, "iao_charge_in_the_clean_stack": 0.39}], "new_bonds_angstrom": {"O199–H214": 0.99}, "broken_bonds_angstrom": {"O154–H214": 1.74}, "largest_move_of_a_host_atom_angstrom": {"within 5 Å": 2.01, "beyond": 0.09}, "included_correction_for_periodic_images_eV": 0.12}], "passivated_in_HSE06": [{"charge": "0", "net_spin_moment_mu_B": 0, "atoms": [{"atom": "Cl221", "bonds_angstrom": {"Al109": 2.258, "Al54": 2.343}, "bond_angles_degrees": [80.8], "iao_charge": -0.22}, {"atom": "Al51", "bonds_angstrom": {"O141": 1.755, "O194": 1.782, "O132": 1.818, "O175": 1.836}, "bond_angles_degrees": [94.6, 99.3, 101.7, 109.3, 116.2, 135.4], "iao_charge": 1.36, "iao_charge_in_the_clean_stack": 1.37}, {"atom": "O172", "bonds_angstrom": {"Al90": 1.713, "Al86": 1.762}, "bond_angles_degrees": [114.9], "iao_charge": -0.93, "iao_charge_in_the_clean_stack": -0.89}], "new_bonds_angstrom": {"Al51–O175": 1.84, "Al54–Cl221": 2.34, "Al109–Cl221": 2.26}, "broken_bonds_angstrom": {"Al51–O172": 2.65}, "largest_move_of_a_host_atom_angstrom": {"within 5 Å": 0.63, "beyond": 0.79}, "included_correction_for_periodic_images_eV": -0.01, "near_atoms_angstrom": {"Cl221": [0.0, 0.0, 0.0], "Al109": [-1.93, 0.1, 1.16], "Al54": [0.84, -0.3, 2.16], "O151": [-0.96, -0.4, 2.56], "O203": [2.58, -0.26, 1.37], "O184": [-2.57, 1.55, 0.23], "O154": [-0.43, -2.99, 0.46], "O163": [0.99, 1.42, 2.54], "Se27": [1.16, -0.76, -2.79], "H214": [-0.36, -3.1, -0.5], "O120": [-2.78, -1.5, 0.89], "O148": [-0.34, 3.29, 0.46], "Al91": [0.88, 2.92, 1.56], "Se2": [-0.53, 2.12, -2.71], "Se15": [-2.19, -0.73, -2.72], "O132": [1.1, -2.02, 2.8], "Al55": [0.99, -3.24, 1.5], "Al86": [1.81, 1.61, 4.17], "O172": [1.83, -0.01, 4.85], "Al51": [1.0, -2.51, 4.55], "O194": [-0.47, -1.67, 5.08], "O141": [2.62, -2.71, 5.19], "O175": [0.34, -4.19, 4.89], "Al90": [2.16, -0.1, 6.53]}}], "higher_forms_with_the_passivant": {"charge 0": {"HSE06": [{"eV_higher": 0.05, "net_spin_moment_mu_B": 0, "new_bonds_angstrom": {"Al51–O175": 1.77, "Al54–O172": 2.03, "Al88–O153": 2.26, "Al109–Cl221": 2.21}, "broken_bonds_angstrom": {"Al51–O172": 2.84}}], "r²SCAN": [{"eV_higher": 0.05, "net_spin_moment_mu_B": 0, "new_bonds_angstrom": {"Al51–O175": 1.78, "Al54–O172": 2.04, "Al88–O153": 2.19, "Al109–Cl221": 2.22}, "broken_bonds_angstrom": {"Al51–O172": 2.84}}]}}, "run_times": ["r²SCAN relaxation in our DFT code, 5 runs (219 to 220 atoms): 133 to 824 s each on 16 vCPUs (AMD EPYC, Intel Xeon).", "search of the defect's forms with the learned potential PET-MAD, 2 runs (219 atoms): 203 to 502 s each on 16 vCPUs (AMD EPYC, Intel Xeon).", "r²SCAN single point with a search for lower states in our DFT code, 2 runs (219 to 220 atoms): 331 to 485 s each on 16 vCPUs (AMD EPYC, Intel Xeon).", "r²SCAN rough single points on the proposed forms in our DFT code, 3 runs (219 atoms): 59 to 176 s each on 16 vCPUs (AMD EPYC 9755, Intel Xeon, Intel Xeon 6975P-C).", "HSE06 relaxation in our DFT code (220 atoms): 34 s on one H200.", "HSE06 single point with a search for lower states in our DFT code (220 atoms): 45 s on one H200.", "HSE06 relaxation in our DFT code, 3 runs (219 atoms): 797 to 4,387 s each on 16 vCPUs (AMD EPYC, Intel Xeon).", "HSE06 single point with a search for lower states in our DFT code (219 atoms): 1,163 s on 32 vCPUs (AMD EPYC 9755).", "HSE06 relaxation in our DFT code, 5 runs (219 atoms): 19 to 93 s each on one H100.", "HISS single point with a search for lower states in our DFT code (219 atoms): 1,545 s on 32 vCPUs (Intel Xeon).", "HISS single point with a search for lower states in our DFT code, 2 runs (219 to 220 atoms): 62 to 72 s each on one H100.", "TASK single point with a search for lower states in our DFT code, 2 runs (219 to 220 atoms): 304 to 326 s each on 16 vCPUs (AMD EPYC).", "r²SCAN relaxation in our DFT code, 5 runs (219 to 220 atoms): 18 to 26 s each on one H100.", "r²SCAN single point with a search for lower states in our DFT code (219 atoms): 20 s on one H100.", "HSE06 single point with a search for lower states in our DFT code (219 atoms): 40 s on one H100."]}